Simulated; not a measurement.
{"formula": "C22H26CdN4O6", "space_group": "C2", "property": "relaxed structure and formation energy", "method": {"name": "r²SCAN+rVV10", "program": "dft", "known_error": "On molecular and organic crystals with hydrogen in our tests, none with a Hubbard U, it put 14 formation energies 0.1 eV per atom below their measured enthalpies, and made volumes 5% too small, on average. Its competing phases and elements may have used one too. Put on one zero, their energies agreed within 0.13 meV per atom in nine of ten, but about one magnetic run in fifty ended in another state."}, "notes": ["The hull is built from a list of measured and predicted phases of these elements, in the same method. Most of those were relaxed by a learned potential and then loosely by DFT, which in a few left the potential's cell as it was.", "The formation energy leaves out zero-point energy, which matters with so much hydrogen, and in our tests those of compounds rich in N–H bonds lay 0.06 to 0.19 eV per atom below their measured enthalpies.", "An organic compound can lie far above the hull and still keep, since its bonds change only over high barriers.", "The groups are judged by their atoms' distances, and leave out bonds to metals.", "A label such as N1 counts that element's sites, in the structure's order.", "The formation energy is relative to N₂ molecules, H₂ molecules, hcp Cd, graphite and O₂ molecules.", "Our list of phases has no other structure of this formula, so none was compared.", "The gap in r²SCAN+rVV10 is typically 20 to 30% too narrow, by our tests."], "caution": "Some of these results are doubtful; see the notes after them.", "structure": {"cell": {"a": 27.44, "b": 5.269, "c": 7.535, "beta": 100.31}, "sites": [["N", "4c", 0.0515, 0, 0.9009], ["N", "4c", 0.0911, 0.245, 0.5178], ["H", "4c", -0.0008, 0.1162, 0.6818], ["H", "4c", 0.0518, 0.1585, 0.9793], ["H", "4c", 0.043, 0.8926, 0.6306], ["H", "4c", 0.086, 0.9231, 0.9283], ["H", "4c", 0.0851, 0.0779, 0.4477], ["H", "4c", 0.1257, 0.5955, 0.5324], ["H", "4c", 0.1418, 0.1877, 0.2605], ["H", "4c", 0.1284, 0.4395, 0.9885], ["H", "4c", 0.184, 0.2791, 0.4547], ["H", "4c", 0.157, 0.7757, 0.8064], ["H", "4c", 0.2278, 0.7051, 0.4561], ["H", "4c", 0.2219, 0.0803, -0.0521], ["H", "4c", 0.2576, 0.0402, 0.2705], ["Cd", "2a", 0, 0.7155, 0], ["C", "4c", 0.0382, 0.062, 0.7086], ["C", "4c", 0.0669, 0.2862, 0.6557], ["C", "4c", 0.0729, 0.5742, 0.2876], ["C", "4c", 0.1126, 0.4516, 0.431], ["C", "4c", 0.1555, 0.3499, 0.3456], ["C", "4c", 0.1568, 0.5697, 0.0515], ["C", "4c", 0.176, 0.5474, 0.2353], ["C", "4c", 0.1729, 0.7611, 0.9487], ["C", "4c", 0.2125, 0.7191, 0.3131], ["C", "4c", 0.209, 0.9318, 0.0274], ["C", "4c", 0.229, 0.9086, 0.2098], ["O", "4c", 0.0484, 0.4272, 0.1708], ["O", "4c", 0.0664, 0.8088, 0.2896], ["O", "4c", 0.0673, 0.491, 0.7357]], "relaxed_in": "r²SCAN+rVV10", "before_relaxation": {"source": "a measured one from the Crystallography Open Database", "space_group": "C2", "cell": {"a": 28.704, "b": 5.341, "c": 7.637, "beta": 98.33}, "sites": [["N", "4c", 0.0521, 0, 0.865], ["N", "4c", 0.0914, 0.2142, 0.4728], ["H", "4c", 0.0091, 0.0422, 0.6304], ["H", "4c", 0.0484, 0.1727, 0.9168], ["H", "4c", 0.054, 0.8693, 0.6157], ["H", "4c", 0.0858, 0.9406, 0.8994], ["H", "4c", 0.0874, 0.067, 0.4084], ["H", "4c", 0.1219, 0.5541, 0.482], ["H", "4c", 0.1407, 0.2176, 0.2065], ["H", "4c", 0.1497, 0.5164, 0.957], ["H", "4c", 0.1753, 0.2576, 0.388], ["H", "4c", 0.1866, 0.8676, 0.8558], ["H", "4c", 0.2096, 0.67, 0.4591], ["H", "4c", 0.235, 0.1202, 0.0562], ["H", "4c", 0.2465, 0.0213, 0.3579], ["Cd", "2a", 0, 0.7083, 0], ["C", "4c", 0.0433, 0.0229, 0.6703], ["C", "4c", 0.0693, 0.2482, 0.6124], ["C", "4c", 0.0722, 0.5524, 0.2555], ["C", "4c", 0.1103, 0.4288, 0.3886], ["C", "4c", 0.1521, 0.342, 0.2991], ["C", "4c", 0.1693, 0.6192, 0.0384], ["C", "4c", 0.1762, 0.5603, 0.2176], ["C", "4c", 0.1913, 0.8276, 0.9783], ["C", "4c", 0.205, 0.7102, 0.3367], ["C", "4c", 0.22, 0.9776, 0.0973], ["C", "4c", 0.2269, 0.9189, 0.2765], ["O", "4c", 0.0511, 0.4141, 0.1345], ["O", "4c", 0.0626, 0.7781, 0.2775], ["O", "4c", 0.0692, 0.4465, 0.6933]]}}, "values": {"formation_energy_eV_per_atom": -0.309, "energy_above_hull_meV_per_atom": 134, "cohesive_energy_eV_per_atom": 4.85, "band_gap_eV": 4.09, "gap_is_direct": false, "least_direct_gap_eV": 4.14, "density_g_per_cm3": 1.72, "volume_Å3_per_atom": 9.08, "magnetic_order": "none", "covalent_groups_of_non_metals_per_formula_unit": {"C11H13N2O3": 2}, "dimensions_of_bonding": 2, "is_polar": true, "nearest_neighbours_Å": {"N–H": 1.02, "H–C": 1.08, "C–O": 1.24, "C–C": 1.39, "Cd–O": 2.26}, "neighbours": {"N1": "2 H at 1.02 Å (107° apart), 1 C at 1.47 Å and 1 Cd at 2.28 Å (C–N–Cd 114°)", "N2": "1 H at 1.02 Å and 2 C at 1.35 and 1.45 Å (C–N–C 122°)", "H1, H3, H6, H7, H8, H9, H10, H11, H12 and H13": "1 C at 1.08 to 1.09 Å", "H2": "1 N at 1.02 Å, facing 1 O at 2.04 Å (N–H···O 169°)", "H4": "1 N at 1.02 Å", "H5": "1 N at 1.02 Å, facing 1 O at 1.86 Å (N–H···O 170°)", "Cd": "4 O (2 at 2.26 and 2 at 2.63 Å) and 2 N at 2.28 Å", "C1": "2 H at 1.09 Å (109° apart), 1 N at 1.47 Å and 1 C at 1.51 Å (N–C–C 113°)", "C2": "1 O at 1.24 Å, 1 N at 1.35 Å (O–C–N 124°) and 1 C at 1.51 Å", "C3": "2 O at 1.25 and 1.27 Å (123° apart) and 1 C at 1.53 Å", "C4": "1 H at 1.09 Å, 1 N at 1.45 Å and 2 C at 1.53 and 1.54 Å", "C5": "2 H at 1.09 Å (107° apart) and 2 C at 1.50 and 1.54 Å (C–C–C 112°)", "C6, C8, C9, C10 and C11": "1 H at 1.08 to 1.09 Å and 2 C at 1.39 to 1.40 Å (C–C–C 119 to 121°)", "C7": "3 C (2 at 1.40 and 1 at 1.50 Å)", "O1": "1 C at 1.27 Å and 1 Cd at 2.26 Å (C–O–Cd 100°)", "O2": "1 C at 1.25 Å and 1 Cd at 2.63 Å (C–O–Cd 83°)", "O3": "1 C at 1.24 Å"}, "shortest_distances_of_other_pairs_Å": {"Cd–C": 2.78}, "lowest_mixture_of_other_formulas": [{"formula": "NH3·H2O", "space_group": "Pbca", "share_of_atoms": 0.475, "formation_energy_eV_per_atom": -0.675}, {"formula": "C", "share_of_atoms": 0.356}, {"formula": "CH4", "space_group": "I-43m", "share_of_atoms": 0.085, "formation_energy_eV_per_atom": -0.258, "structure_is_from": "the Materials Project"}, {"formula": "Cd(OH)2", "space_group": "Cm", "share_of_atoms": 0.085, "formation_energy_eV_per_atom": -1.19, "structure_is_from": "the Materials Project"}], "energy_above_that_mixture_meV_per_atom": 134}, "measured": ["The calculation began from the structure of COD 7055318 (New J. Chem., 2016, doi:10.1039/C5NJ03001C)."], "notes_on_the_results": {"notes": ["DFT reaches this structure both by itself and after a learned potential has taken the relaxation's first steps. No distortion of lower symmetry was looked for, except any that an order of spins or orbitals brings, so the crystal may be unstable against one.", "The crystal's relaxation moved far from the starting structure.", "Its volume ends 7% smaller than in the measured structure from which it began. The calculation leaves out thermal and zero-point expansion.", "The strongest bonds, judged by their lengths, form layers, and the shortest contact between those is H–H at 2.21 Å. Between atoms other than H it is C–C at 3.54 Å.", "No moments survive from a start with parallel spins.", "The band gap is indirect, from the zone-boundary point k = (0, 0, 0.5) to Γ. The least direct gap lies at a point near k = (0.17, 0, −0.17). Here k is in the reciprocal axes of the conventional cell."]}, "run_times": {"relaxation_and_ground_state": ["The learned potential PET-MAD, first guess at the structure, which DFT may not use (59 atoms): 50 s on 4 vCPUs (AMD EPYC).", "r²SCAN+rVV10 single point, 2 runs (59 atoms, 25 k-points, spin-polarised): 20 to 21 s each on 16 vCPUs (AMD EPYC).", "r²SCAN+rVV10 relaxation, 4 runs (59 atoms): from 17 s (25 k-points, 2 steps) to 61 s (25 k-points, 16 steps) on 16 vCPUs (AMD EPYC), summing to 2.5 min.", "r²SCAN+rVV10 single point with band energies, 2 runs (59 atoms, 25 k-points): 25 s (bands at 32 k-points) and 31 s (bands at 52 k-points) on 16 vCPUs (AMD EPYC).", "Together these used 70 vCPU-minutes."]}}